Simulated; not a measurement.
{"formula": "BaRh2GeAs", "space_group": "I4mm", "property": "optical response and colour of a metal", "method": {"name": "r²SCAN", "program": "dft", "known_error": "In our tests on 21 metals, its reflectance near 633 nm missed the measured one by 4 percentage points in the median, but by 19 to 28 in copper, TiN and AuAl₂, and in an earlier test by 38 in VN."}, "notes": ["The spectrum is that of independent particles, without local fields or spin–orbit coupling. The free electrons' damping isn't calculated, but taken as 0.1 eV. The transitions between bands are smeared by 0.1 eV, and their lifetimes, which would smooth peaks and dips, are left out.", "A reflectance is a flat surface's at normal incidence, and the colour is that of its mirror reflection in daylight. They and ε are means over polarisations. The film is free-standing and has that mean ε, and the sunlight is AM1.5G. The sphere is far smaller than the wavelength, and a value for a range is a mean over photon energy. The dip is the lowest clear local minimum from 390 to 750 nm, and its place is only rough.", "The lowest plasmon is taken as the first energy at which ε₁ rises through zero with an ε₂ under 2, or under 5 if that zero is sharp. The strongest peak of energy loss can lie far higher. Over 8 eV ε₁ often grazes zero, so the plasmon can be many eV wide, and another zero could have counted. Its energy hasn't been tested against measurement."], "structure": {"cell": {"a": 4.093, "c": 12.914}, "sites": [["Ba", "2a", 0, 0, 0], ["Rh", "4b", 0, 0.5, 0.2463], ["Ge", "2a", 0, 0, 0.3491], ["As", "2a", 0, 0, 0.6451]], "relaxed_in": "r²SCAN", "starting_structure": "a calculated one from the Open Quantum Materials Database"}, "values": {"unscreened_plasma_energy_of_free_electrons_eV": 3.44, "least_unscreened_plasma_energy_over_polarisations_eV": 2.68, "polarisation_of_plasmon_and_onset": "across c", "lowest_plasmon_eV": 15.14, "interband_onset_eV": null, "reflectance_percent": {"450 nm": 38, "550 nm": 42, "633 nm": 49, "650 nm": 49}, "permittivity_at_633_nm": {"ε1": 2.3, "ε2": 16}, "dip_in_reflectance": {"wavelength_nm": 410, "reflectance_percent": 35}, "interband_ε2": {"0.5 eV": 26, "0.75 eV": 20, "1 eV": 19, "1.25 eV": 18, "1.5 eV": 15, "2 eV": 15, "3 eV": 9.1, "5 eV": 6.5}, "colour_CIELAB": {"L*": 72, "a*": 3, "b*": 7, "C*": 8}, "sunlight_absorbed_by_an_opaque_piece_percent": 52, "daylight_through_a_10_nm_film_percent": 33, "width_of_hyperbolic_range_eV": 0.0, "absorption_of_a_small_sphere_in_water_um2_per_um3": {"400 to 700 nm": 18, "700 to 1350 nm": 6.9}, "mean_interband_ε2_from_800_to_2500_nm": 19}, "ground_state": {"method": "r²SCAN", "program": "dft", "energy_above_hull_meV_per_atom": 0, "magnetic_order": "none"}, "notes_on_the_results": {"notes": ["The DFT code found the electrons' ground state again for the spectrum, with its own PAW datasets, at the structure that an earlier build had relaxed. The spectrum's ε₁ includes, at each photon energy, the part from the empty bands above those that are summed, and from the atoms' cores where their datasets allow that.", "The free electrons' plasma energy is 3.44 eV (3.8 across c and 2.7 along c). The plasmon is given for light polarised across c, where the crystal conducts best. That polarisation's ε₁ first rises through zero at 0.91 eV, but with an ε₂ of 20 that is too damped to count as a plasmon. The lowest zero that is sharp, or has little loss, is the plasmon at 15.14 eV.", "Up to 8 eV, the mean ε₂ of the transitions between bands has a local peak of 28 at 0.6 eV. For light polarised across c, the ε₂ of the transitions between bands is already over 1 at 0.3 eV, the lowest energy that is looked at, so no onset is given. A clear window, in which it stays under 1 just above the plasmon, is looked for only where the plasmon lies under 5 eV.", "At 633 nm, by axis, ε is 5.1 + 19i across c and −3.4 + 10i along c.", "The absorption of a small sphere of it in water has no strong, clear peak between 0.5 and 5 eV, but rises to 66 μm² per μm³ by 5 eV. The sphere's plasmon needs ε₁ near −3.5 and a small ε₂.", "From 5.73 eV to 8 eV, the highest that is looked at, ε₁ is negative for one polarisation and positive for another, and that is the widest of several such stretches. But to count as hyperbolic it has to be larger in size than ε₂ in both, and no such range is 0.05 eV wide. Within that stretch it comes nearest at 6.44 eV, where ε is 0.68 + 3.8i across c and −0.94 + 5.2i along c."]}, "run_times": {"this_property": ["r²SCAN single point with independent-particle optics (5 atoms, 576 k-points, 48 empty bands, k·p interpolation between the k-points): 19 s on 16 vCPUs (Intel Xeon)."]}}